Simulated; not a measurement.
{"formula": "Sb(TeO3)Cl", "space_group": "Pnma", "property": "shifts of the vibrations at Γ with pressure", "method": {"name": "harmonic modes at Γ, from force constants by displacements in r²SCAN+rVV10, in cells with 2% less and more volume, with the shape and atoms relaxed", "program": "The DFT code, with our own scripts for the modes and their slopes", "known_error": "In our tests on 14 insulators without moments, half of 62 measured slopes, all under 10 cm⁻¹ per GPa, were met within 0.4, and nine in ten within 1.1."}, "notes": ["A Grüneisen parameter is −d ln ν/d ln V, and a slope is that times the frequency over the bulk modulus, both at zero pressure and 0 K.", "A line whose frequency is imaginary or zero is given no shift.", "Under 50 cm⁻¹ neither a Grüneisen parameter nor a slope counts as a value, since a small error in the forces can change them much.", "In our tests, two codes' Grüneisen parameters differed by up to 0.15 for lines above 170 cm⁻¹, and mostly by up to 0.4 for those from 90 to 150, and none under 90 was compared. For a line near 90 cm⁻¹ that pressure softens fast, they were −5.9 and −4.4.", "Polar modes are taken at their transverse frequencies.", "A negative frequency is an imaginary one.", "The values leave out spin–orbit coupling.", "The remaining notes are on the crystal's structure and ground state.", "The gap in r²SCAN+rVV10 is typically 20 to 30% too narrow, by our tests."], "caution": "Some of these results are doubtful; see the notes after them.", "structure": {"cell": {"a": 11.17, "b": 5.409, "c": 7.197}, "sites": [["Sb", "4c", 0.2487, 0.25, 0.0773], ["Te", "4c", 0.4297, 0.25, 0.6761], ["Cl", "4c", 0.0787, 0.25, 0.4003], ["O", "4c", 0.2798, 0.25, 0.8003], ["O", "8d", 0.1249, 0.5027, 0.0075]], "relaxed_in": "r²SCAN+rVV10", "starting_structure": "a calculated one from the Materials Project"}, "values": {"highest_mode_slope_cm-1_per_GPa": null, "highest_mode_gruneisen_parameter": null, "least_gruneisen_parameter_of_modes_from_50_cm-1": null, "modes": [{"frequency_cm-1": -50, "symmetry": "Au", "allowed_in": "neither Raman nor infrared", "gruneisen_parameter": null, "slope_cm-1_per_GPa": null, "kinetic_energy_and_motion": "Cl 64%, O 24%"}, {"frequency_cm-1": -27, "symmetry": "B2u", "allowed_in": "infrared", "gruneisen_parameter": null, "slope_cm-1_per_GPa": null, "kinetic_energy_and_motion": "Cl 73%"}, {"frequency_cm-1": 27, "symmetry": "B3g", "allowed_in": "Raman", "gruneisen_parameter": null, "slope_cm-1_per_GPa": null, "kinetic_energy_and_motion": "Sb 52%, Te 34%"}, {"frequency_cm-1": 47, "symmetry": "Au", "allowed_in": "neither Raman nor infrared", "gruneisen_parameter": null, "slope_cm-1_per_GPa": null, "kinetic_energy_and_motion": "Sb 51%, Te 30%"}, {"frequency_cm-1": 48, "symmetry": "Ag", "allowed_in": "Raman", "gruneisen_parameter": null, "slope_cm-1_per_GPa": null, "kinetic_energy_and_motion": "Sb 58%, Te 22%, O 16%"}, {"frequency_cm-1": 49, "symmetry": "B1g", "allowed_in": "Raman", "gruneisen_parameter": null, "slope_cm-1_per_GPa": null, "kinetic_energy_and_motion": "Sb 60%, Te 28%"}, {"frequency_cm-1": 67, "symmetry": "B2g", "allowed_in": "Raman", "gruneisen_parameter": null, "slope_cm-1_per_GPa": null, "kinetic_energy_and_motion": "Te 50%, Sb 23%, Cl 16%"}, {"frequency_cm-1": 74, "symmetry": "Ag", "allowed_in": "Raman", "gruneisen_parameter": null, "slope_cm-1_per_GPa": null, "kinetic_energy_and_motion": "Cl 87%"}, {"frequency_cm-1": 81, "symmetry": "B1u", "allowed_in": "infrared", "gruneisen_parameter": null, "slope_cm-1_per_GPa": null, "kinetic_energy_and_motion": "Cl 79%"}, {"frequency_cm-1": 85, "symmetry": "B3u", "allowed_in": "infrared", "gruneisen_parameter": null, "slope_cm-1_per_GPa": null, "kinetic_energy_and_motion": "Cl 70%, Sb 22%"}, {"frequency_cm-1": 86, "symmetry": "B2g", "allowed_in": "Raman", "gruneisen_parameter": null, "slope_cm-1_per_GPa": null, "kinetic_energy_and_motion": "Cl 62%, Sb 25%"}, {"frequency_cm-1": 93, "symmetry": "B3u", "allowed_in": "infrared", "gruneisen_parameter": null, "slope_cm-1_per_GPa": null, "kinetic_energy_and_motion": "Te 48%, Cl 33%"}, {"frequency_cm-1": 95, "symmetry": "B1u", "allowed_in": "infrared", "gruneisen_parameter": null, "slope_cm-1_per_GPa": null, "kinetic_energy_and_motion": "Sb 60%, Te 21%, O 16%"}, {"frequency_cm-1": 96, "symmetry": "B1g", "allowed_in": "Raman", "gruneisen_parameter": null, "slope_cm-1_per_GPa": null, "kinetic_energy_and_motion": "Cl 74%, O 25%"}, {"frequency_cm-1": 101, "symmetry": "B3g", "allowed_in": "Raman", "gruneisen_parameter": null, "slope_cm-1_per_GPa": null, "kinetic_energy_and_motion": "Cl 84%"}, {"frequency_cm-1": 108, "symmetry": "B2g", "allowed_in": "Raman", "gruneisen_parameter": null, "slope_cm-1_per_GPa": null, "kinetic_energy_and_motion": "Te 38%, Sb 34%, Cl 17%"}, {"frequency_cm-1": 112, "symmetry": "Ag", "allowed_in": "Raman", "gruneisen_parameter": null, "slope_cm-1_per_GPa": null, "kinetic_energy_and_motion": "Sb 65%, Te 21%"}, {"frequency_cm-1": 121, "symmetry": "B1u", "allowed_in": "infrared", "gruneisen_parameter": null, "slope_cm-1_per_GPa": null, "kinetic_energy_and_motion": "Cl 54%, Te 31%"}, {"frequency_cm-1": 126, "symmetry": "B3u", "allowed_in": "infrared", "gruneisen_parameter": null, "slope_cm-1_per_GPa": null, "kinetic_energy_and_motion": "Cl 50%, Sb 39%"}, {"frequency_cm-1": 127, "symmetry": "Ag", "allowed_in": "Raman", "gruneisen_parameter": null, "slope_cm-1_per_GPa": null, "kinetic_energy_and_motion": "Te 63%, Cl 21%"}, {"frequency_cm-1": 138, "symmetry": "B1u", "allowed_in": "infrared", "gruneisen_parameter": null, "slope_cm-1_per_GPa": null, "kinetic_energy_and_motion": "Sb 38%, Te 30%, Cl 21%"}, {"frequency_cm-1": 142, "symmetry": "Au", "allowed_in": "neither Raman nor infrared", "gruneisen_parameter": null, "slope_cm-1_per_GPa": null, "kinetic_energy_and_motion": "O 51%, Te 22%, Sb 16%"}, {"frequency_cm-1": 143, "symmetry": "B2u", "allowed_in": "infrared", "gruneisen_parameter": null, "slope_cm-1_per_GPa": null, "kinetic_energy_and_motion": "O 35%, Sb 34%, Te 31%"}, {"frequency_cm-1": 149, "symmetry": "Ag", "allowed_in": "Raman", "gruneisen_parameter": null, "slope_cm-1_per_GPa": null, "kinetic_energy_and_motion": "Cl 41%, Te 28%, Sb 23%"}, {"frequency_cm-1": 152, "symmetry": "B2g", "allowed_in": "Raman", "gruneisen_parameter": null, "slope_cm-1_per_GPa": null, "kinetic_energy_and_motion": "Cl 47%, Sb 25%, Te 16%"}, {"frequency_cm-1": 154, "symmetry": "B3g", "allowed_in": "Raman", "gruneisen_parameter": null, "slope_cm-1_per_GPa": null, "kinetic_energy_and_motion": "Te 42%, O 34%, Sb 24%"}, {"frequency_cm-1": 160, "symmetry": "B1g", "allowed_in": "Raman", "gruneisen_parameter": null, "slope_cm-1_per_GPa": null, "kinetic_energy_and_motion": "Te 41%, O 30%, Sb 24%"}, {"frequency_cm-1": 161, "symmetry": "B3u", "allowed_in": "infrared", "gruneisen_parameter": null, "slope_cm-1_per_GPa": null, "kinetic_energy_and_motion": "Te 37%, Cl 32%, Sb 24%"}, {"frequency_cm-1": 166, "symmetry": "Au", "allowed_in": "neither Raman nor infrared", "gruneisen_parameter": null, "slope_cm-1_per_GPa": null, "kinetic_energy_and_motion": "O 46%, Te 29%"}, {"frequency_cm-1": 168, "symmetry": "B2g", "allowed_in": "Raman", "gruneisen_parameter": null, "slope_cm-1_per_GPa": null, "kinetic_energy_and_motion": "Sb 48%, Te 21%, Cl 19%"}, {"frequency_cm-1": 174, "symmetry": "B2u", "allowed_in": "infrared", "gruneisen_parameter": null, "slope_cm-1_per_GPa": null, "kinetic_energy_and_motion": "O 82%"}, {"frequency_cm-1": 183, "symmetry": "B3u", "allowed_in": "infrared", "gruneisen_parameter": null, "slope_cm-1_per_GPa": null, "kinetic_energy_and_motion": "Sb 43%, Te 38%, O 18%"}, {"frequency_cm-1": 189, "symmetry": "Ag", "allowed_in": "Raman", "gruneisen_parameter": null, "slope_cm-1_per_GPa": null, "kinetic_energy_and_motion": "Cl 41%, Te 32%, Sb 22%"}, {"frequency_cm-1": 193, "symmetry": "B1u", "allowed_in": "infrared", "gruneisen_parameter": null, "slope_cm-1_per_GPa": null, "kinetic_energy_and_motion": "Te 38%, Cl 29%, Sb 25%"}, {"frequency_cm-1": 194, "symmetry": "B2g", "allowed_in": "Raman", "gruneisen_parameter": null, "slope_cm-1_per_GPa": null, "kinetic_energy_and_motion": "Te 38%, Cl 37%, Sb 18%"}, {"frequency_cm-1": 194, "symmetry": "B1g", "allowed_in": "Raman", "gruneisen_parameter": null, "slope_cm-1_per_GPa": null, "kinetic_energy_and_motion": "O 67%, Te 18%"}, {"frequency_cm-1": 206, "symmetry": "B3g", "allowed_in": "Raman", "gruneisen_parameter": null, "slope_cm-1_per_GPa": null, "kinetic_energy_and_motion": "O 83%"}, {"frequency_cm-1": 269, "symmetry": "B2u", "allowed_in": "infrared", "gruneisen_parameter": null, "slope_cm-1_per_GPa": null, "kinetic_energy_and_motion": "O 75%"}, {"frequency_cm-1": 273, "symmetry": "B3g", "allowed_in": "Raman", "gruneisen_parameter": null, "slope_cm-1_per_GPa": null, "kinetic_energy_and_motion": "O 72%"}, {"frequency_cm-1": 278, "symmetry": "Au", "allowed_in": "neither Raman nor infrared", "gruneisen_parameter": null, "slope_cm-1_per_GPa": null, "kinetic_energy_and_motion": "O 86%"}, {"frequency_cm-1": 281, "symmetry": "B1g", "allowed_in": "Raman", "gruneisen_parameter": null, "slope_cm-1_per_GPa": null, "kinetic_energy_and_motion": "O 83%"}, {"frequency_cm-1": 301, "symmetry": "B3u", "allowed_in": "infrared", "gruneisen_parameter": null, "slope_cm-1_per_GPa": null, "kinetic_energy_and_motion": "O 87%"}, {"frequency_cm-1": 327, "symmetry": "B1u", "allowed_in": "infrared", "gruneisen_parameter": null, "slope_cm-1_per_GPa": null, "kinetic_energy_and_motion": "O 87%"}, {"frequency_cm-1": 332, "symmetry": "Ag", "allowed_in": "Raman", "gruneisen_parameter": null, "slope_cm-1_per_GPa": null, "kinetic_energy_and_motion": "O 91%"}, {"frequency_cm-1": 347, "symmetry": "B2g", "allowed_in": "Raman", "gruneisen_parameter": null, "slope_cm-1_per_GPa": null, "kinetic_energy_and_motion": "O 90%"}, {"frequency_cm-1": 409, "symmetry": "B2g", "allowed_in": "Raman", "gruneisen_parameter": null, "slope_cm-1_per_GPa": null, "kinetic_energy_and_motion": "O 79%"}, {"frequency_cm-1": 422, "symmetry": "B2u", "allowed_in": "infrared", "gruneisen_parameter": null, "slope_cm-1_per_GPa": null, "kinetic_energy_and_motion": "O 90%; stretches Sb–O"}, {"frequency_cm-1": 422, "symmetry": "Au", "allowed_in": "neither Raman nor infrared", "gruneisen_parameter": null, "slope_cm-1_per_GPa": null, "kinetic_energy_and_motion": "O 89%; stretches Sb–O"}, {"frequency_cm-1": 422, "symmetry": "B3u", "allowed_in": "infrared", "gruneisen_parameter": null, "slope_cm-1_per_GPa": null, "kinetic_energy_and_motion": "O 79%, Te 15%"}, {"frequency_cm-1": 429, "symmetry": "Ag", "allowed_in": "Raman", "gruneisen_parameter": null, "slope_cm-1_per_GPa": null, "kinetic_energy_and_motion": "O 80%"}, {"frequency_cm-1": 440, "symmetry": "B1u", "allowed_in": "infrared", "gruneisen_parameter": null, "slope_cm-1_per_GPa": null, "kinetic_energy_and_motion": "O 79%"}, {"frequency_cm-1": 459, "symmetry": "B3g", "allowed_in": "Raman", "gruneisen_parameter": null, "slope_cm-1_per_GPa": null, "kinetic_energy_and_motion": "O 90%; stretches Sb–O"}, {"frequency_cm-1": 460, "symmetry": "B1g", "allowed_in": "Raman", "gruneisen_parameter": null, "slope_cm-1_per_GPa": null, "kinetic_energy_and_motion": "O 89%; stretches Sb–O"}, {"frequency_cm-1": 488, "symmetry": "B1u", "allowed_in": "infrared", "gruneisen_parameter": null, "slope_cm-1_per_GPa": null, "kinetic_energy_and_motion": "O 85%"}, {"frequency_cm-1": 503, "symmetry": "Ag", "allowed_in": "Raman", "gruneisen_parameter": null, "slope_cm-1_per_GPa": null, "kinetic_energy_and_motion": "O 86%"}, {"frequency_cm-1": 515, "symmetry": "B3u", "allowed_in": "infrared", "gruneisen_parameter": null, "slope_cm-1_per_GPa": null, "kinetic_energy_and_motion": "O 83%"}, {"frequency_cm-1": 538, "symmetry": "B2g", "allowed_in": "Raman", "gruneisen_parameter": null, "slope_cm-1_per_GPa": null, "kinetic_energy_and_motion": "O 85%"}, {"frequency_cm-1": 616, "symmetry": "Au", "allowed_in": "neither Raman nor infrared", "gruneisen_parameter": null, "slope_cm-1_per_GPa": null, "kinetic_energy_and_motion": "O 93%; stretches Te–O"}, {"frequency_cm-1": 617, "symmetry": "B2u", "allowed_in": "infrared", "gruneisen_parameter": null, "slope_cm-1_per_GPa": null, "kinetic_energy_and_motion": "O 93%; stretches Te–O"}, {"frequency_cm-1": 627, "symmetry": "B1g", "allowed_in": "Raman", "gruneisen_parameter": null, "slope_cm-1_per_GPa": null, "kinetic_energy_and_motion": "O 94%; stretches Te–O"}, {"frequency_cm-1": 628, "symmetry": "B3g", "allowed_in": "Raman", "gruneisen_parameter": null, "slope_cm-1_per_GPa": null, "kinetic_energy_and_motion": "O 94%; stretches Te–O"}, {"frequency_cm-1": 649, "symmetry": "B1u", "allowed_in": "infrared", "gruneisen_parameter": null, "slope_cm-1_per_GPa": null, "kinetic_energy_and_motion": "O 95%; stretches Te–O and Sb–O"}, {"frequency_cm-1": 664, "symmetry": "Ag", "allowed_in": "Raman", "gruneisen_parameter": null, "slope_cm-1_per_GPa": null, "kinetic_energy_and_motion": "O 95%; stretches Te–O and Sb–O"}, {"frequency_cm-1": 732, "symmetry": "B3u", "allowed_in": "infrared", "gruneisen_parameter": null, "slope_cm-1_per_GPa": null, "kinetic_energy_and_motion": "O 96%; stretches Te–O and Sb–O"}, {"frequency_cm-1": 760, "symmetry": "B2g", "allowed_in": "Raman", "gruneisen_parameter": null, "slope_cm-1_per_GPa": null, "kinetic_energy_and_motion": "O 95%; stretches Te–O and Sb–O"}, {"frequency_cm-1": 765, "symmetry": "B3u", "allowed_in": "infrared", "gruneisen_parameter": null, "slope_cm-1_per_GPa": null, "kinetic_energy_and_motion": "O 94%; stretches Te–O and Sb–O"}, {"frequency_cm-1": 774, "symmetry": "B2g", "allowed_in": "Raman", "gruneisen_parameter": null, "slope_cm-1_per_GPa": null, "kinetic_energy_and_motion": "O 94%; stretches Te–O and Sb–O"}, {"frequency_cm-1": 792, "symmetry": "Ag", "allowed_in": "Raman", "gruneisen_parameter": null, "slope_cm-1_per_GPa": null, "kinetic_energy_and_motion": "O 95%; stretches Te–O and Sb–O"}, {"frequency_cm-1": 807, "symmetry": "B1u", "allowed_in": "infrared", "gruneisen_parameter": null, "slope_cm-1_per_GPa": null, "kinetic_energy_and_motion": "O 94%; stretches Te–O"}], "bulk_modulus_GPa": 34, "percent_change_of_axes_for_1_percent_of_volume": {"a": 0.48, "b": 0.19, "c": 0.33}}, "ground_state": {"method": "r²SCAN+rVV10", "program": "dft", "energy_above_hull_meV_per_atom": 0, "magnetic_order": "none"}, "notes_on_the_results": {"notes": ["An imaginary frequency means that in r²SCAN+rVV10 the crystal would distort along that vibration. Moving the atoms along the vibration at 50i cm⁻¹ would lower the space group to P2_12_12_1.", "No shift counts as a value, since the structure is unstable as calculated.", "Its harmonic spectrum, by frozen waves, has a mode of 50i cm⁻¹ at Γ, so the crystal may distort at 0 K, and all of this is for the undistorted structure."]}, "run_times": {"this_property": ["r²SCAN+rVV10 relaxation in a fixed cell, 6 runs (24 atoms, 96 k-points): from 14 s (1 step) to 36 s (6 steps) on 16 vCPUs, summing to 2.5 min.", "r²SCAN+rVV10 finite-difference Γ-point phonons with their ground state, 3 runs (24 atoms, 24 k-points): 59 s to 2.0 min each on 16 vCPUs (AMD EPYC), summing to 4.0 min.", "Together these used 1.7 vCPU-hours."]}}